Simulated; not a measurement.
{"formula": "C6H2N3Cl3", "space_group": "P2_1", "property": "spin–orbit splittings at the band edges", "method": {"name": "r²SCAN with spin–orbit coupling", "program": "dft", "known_error": "In our tests on 11 semiconductors with no atom heavier than tellurium, r²SCAN's split-off energies were typically 5% under the measured ones (in Carrier and Wei, arXiv:cond-mat/0403409), while its gaps are usually too narrow, and its spin splittings have had only one test against measurement (Sakano et al., arXiv:1205.3005)."}, "notes": ["The bands, and so the gap, were made self-consistent with spin–orbit coupling, with no atom moved.", "Coordinates of k are in the reciprocal axes of the conventional cell.", "The remaining notes are on the crystal's structure and ground state.", "In a crystal of molecules, the gap in r²SCAN+rVV10 was typically 35 to 45% narrower than by G₀W₀ in our tests."], "structure": {"cell": {"a": 3.717, "b": 12.933, "c": 8.258, "beta": 101.71}, "sites": [["C", "2a", 0.0352, 0, 0.4237], ["C", "2a", 0.0567, 0.0266, 0.2635], ["C", "2a", 0.1541, 0.0708, 0.5494], ["C", "2a", 0.1966, 0.1212, 0.2269], ["C", "2a", 0.2997, 0.1674, 0.5192], ["C", "2a", 0.3143, 0.1904, 0.3544], ["H", "2a", 0.0803, 0.4267, 0.5492], ["H", "2a", 0.2122, 0.1418, 0.1018], ["N", "2a", 0.4142, 0.2457, 0.6351], ["N", "2a", 0.3727, 0.7293, 0.0781], ["N", "2a", 0.519, 0.2279, 0.7836], ["Cl", "2a", 0.1088, 0.4414, 0.8958], ["Cl", "2a", 0.1008, 0.0382, 0.7463], ["Cl", "2a", 0.4777, 0.3091, 0.3081]], "relaxed_in": "r²SCAN+rVV10", "starting_structure": "a measured one from the Crystallography Open Database"}, "values": {"r²SCAN_gap_without_the_coupling_eV": 3.3, "r²SCAN_gap_with_the_coupling_eV": 3.3, "valence_top_at": "zone-boundary point k = (0, 0, 0.5)", "conduction_bottom_at": "near k = (0.44, 0, −0.38)", "valence_spin_splitting_meV": 0, "valence_spin_splitting_coefficient_α_eV_Å": "under 0.05", "conduction_spin_splitting_meV": 6}, "ground_state": {"method": "r²SCAN+rVV10", "program": "dft", "energy_above_hull_meV_per_atom": 337, "magnetic_order": "none"}, "notes_on_the_results": {"notes": ["Without the coupling, neither edge is a threefold level that lies clear of the other bands, so no split-off energy is given.", "Spins at the valence edge: the band's two branches lie within 1 meV of each other. Near the zone-boundary point k = (0, 0, 0.5) they have no splitting that is linear in k, or one with a coefficient under 0.05 eV Å.", "Spins at the conduction edge: the band's two branches lie 5.5 meV apart. The edge lies 0.122 Å⁻¹ from the zone-boundary point k = (0.5, 0, −0.5), where time reversal makes them meet, and 16 meV lower than the band there. That is more than the splitting, so the edge has been moved by something else, and no linear coefficient describes it. Close to that point the band's branches part by 2αk, with α of 0.06 eV Å along [0 0 1] and next to nothing across it, which doesn't count as the edge's."]}, "run_times": {"this_property": ["r²SCAN single point (28 atoms, 24 k-points): 11 s on 4 vCPUs (AMD EPYC).", "r²SCAN single point (28 atoms, 112 k-points): 16 s on 16 vCPUs (AMD EPYC).", "r²SCAN single point with band energies, 3 runs (28 atoms, 24 k-points): from 6 s (bands at 20 k-points) to 21 s (bands at 70 k-points) on 16 vCPUs (AMD EPYC), summing to 35 s.", "r²SCAN+SOC single point with band energies (28 atoms, 24 k-points, with a search for the band edges over many further k-points): 60 s on 16 vCPUs (AMD EPYC).", "Together these used 30 vCPU-minutes."]}}